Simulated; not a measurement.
{"formula": "Sr3Zn4Al4", "space_group": "I-43m", "property": "relaxed structure and formation energy", "method": {"name": "r²SCAN", "program": "dft", "known_error": "On alloys and other crystals with few anions or none in our tests, it missed measured formation enthalpies by 0.05 eV per atom and volumes by 1.5% on average. Its competing phases and elements may have used any of our builds. Put on one zero, their energies agreed within 0.13 meV per atom in nine of ten, but about one magnetic run in fifty ended in another state."}, "notes": ["A learned potential took the relaxation's first steps, and DFT finished it. No distortion of lower symmetry was looked for, except any that an order of spins or orbitals brings, so the crystal may be unstable against one.", "The hull is built from a list of measured and predicted phases of these elements, in the same method. Most of those were relaxed by a learned potential and then loosely by DFT, which in a few left the potential's cell as it was.", "The states at the Fermi level are averaged over about 0.1 eV.", "The formation energy is relative to fcc Sr (ferromagnetic in r²SCAN, unlike the real metal; the moments lower that metal by about 8 meV per Sr atom), hcp Zn and fcc Al.", "Our list of phases has no other structure of this formula, so none was compared."], "values": {"formation_energy_eV_per_atom": -0.243, "energy_above_hull_meV_per_atom": 64, "cohesive_energy_eV_per_atom": 2.57, "band_gap_eV": 0.0, "states_at_fermi_level_per_eV_per_atom": 0.4, "unenhanced_sommerfeld_coefficient_mJ_per_K2_per_mol_of_atoms": 0.93, "density_g_per_cm3": 4.13, "volume_Å3_per_atom": 23.1, "magnetic_order": "none", "dimensions_of_bonding": 3, "is_polar": false, "nearest_neighbours_Å": {"Zn–Al": 2.5, "Sr–Zn": 3.27}, "neighbours": {"Sr": "8 Zn (4 at 3.27 and 4 at 3.84 Å), 4 Al at 3.29 Å and 4 Sr at 3.99 Å", "Zn": "4 Al (1 at 2.50 and 3 at 2.62 Å) and 6 Sr (3 at 3.27 and 3 at 3.84 Å)", "Al": "4 Zn (1 at 2.50 and 3 at 2.62 Å), 3 Al at 2.99 Å and 3 Sr at 3.29 Å"}, "lowest_mixture_of_other_formulas": [{"formula": "SrZn2Al2", "space_group": "I4/mmm", "share_of_atoms": 0.657, "formation_energy_eV_per_atom": -0.329, "structure_is_by_analogy": true}, {"formula": "Sr2Zn2Al", "space_group": "Immm", "share_of_atoms": 0.253, "formation_energy_eV_per_atom": -0.257, "structure_is_from": "Alexandria"}, {"formula": "Sr4Al5", "space_group": "P6_3/mmc", "share_of_atoms": 0.091, "formation_energy_eV_per_atom": -0.282, "structure_is_by_analogy": true}], "energy_above_that_mixture_meV_per_atom": 64}, "structure": {"cell": {"a": 7.98}, "sites": [["Sr", "6b", 0, 0.5, 0.5], ["Zn", "8c", 0.1866, 0.1866, 0.1866], ["Al", "8c", 0.3674, 0.3674, 0.3674]], "relaxed_in": "r²SCAN", "before_relaxation": {"source": "a calculated one from the Alexandria database", "space_group": "I-43m", "cell": {"a": 8.057}, "sites": [["Sr", "6b", 0, 0.5, 0.5], ["Zn", "8c", 0.1881, 0.1881, 0.1881], ["Al", "8c", 0.3696, 0.3696, 0.3696]]}}, "notes_on_the_results": {"notes": ["No lower state came from starting with parallel spins."]}, "run_times": {"relaxation_and_ground_state": ["The learned potential PET-MAD, first guess at the structure, which DFT may not use (11 atoms): 10 s on 4 vCPUs (AMD EPYC).", "r²SCAN single point, 5 runs (11 atoms): from 6 s (5×5×5 k-mesh, light settings) to 12 s (5×5×5 k-mesh, spin-polarised, light settings) on 4 vCPUs (AMD EPYC), summing to 46 s.", "r²SCAN relaxation (11 atoms, 6×6×6 k-mesh, 5 steps): 14 s on 4 vCPUs (AMD EPYC).", "r²SCAN single point with band energies (11 atoms, 6×6×6 k-mesh, bands at 50 k-points): 23 s on 4 vCPUs (AMD EPYC).", "Together these used 6.2 vCPU-minutes."]}}